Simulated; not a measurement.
{"formula": "SnGeO3", "space_group": "C2/c", "property": "lattice thermal conductivity", "of": {"temperature_K": 600}, "method": {"name": "the phonons' Boltzmann equation with three-phonon, four-phonon and isotope scattering, and wave-like tunnelling between branches, on forces from r²SCAN", "program": "The DFT code, phono3py 4.13 and FourPhonon 1.3, with our own scripts for the force constants", "known_error": "In our tests near 300 K, some in PBEsol, crystals that were too anharmonic for this method or had imaginary modes came out at 0.3 to 4 times the measured value."}, "notes": ["The crystal is taken as perfectly ordered, and any mixing of its elements on one kind of site, as in a solid solution, would usually lower the conductivity, and greatly if their masses differ widely.", "An element's sites are numbered in the order in which the structure lists them.", "Wavevectors q are in the reciprocal axes of the conventional cell.", "The values leave out spin–orbit coupling.", "The remaining notes are on the crystal's structure and ground state.", "The gap in r²SCAN is typically 20 to 30% too narrow, by our tests."], "caution": "Some of these results are doubtful; see the notes after them.", "values": {"conductivity_W_per_m_K": null}, "structure": {"cell": {"a": 10.911, "b": 9.821, "c": 5.621, "beta": 103.81}, "sites": [["Sn", "4e", 0, 0.1386, 0.25], ["Sn", "4e", 0, 0.6454, 0.25], ["Ge", "8f", 0.2472, 0.3934, 0.259], ["O", "8f", 0.114, 0.2, 0.6435], ["O", "8f", 0.1155, 0.2924, 0.1412], ["O", "8f", 0.2436, 0.4825, 0.5308]], "relaxed_in": "r²SCAN", "starting_structure": "a calculated one from the Open Quantum Materials Database"}, "ground_state": {"method": "r²SCAN", "program": "dft", "energy_above_hull_meV_per_atom": 104, "magnetic_order": "none"}, "notes_on_the_results": {"notes": ["The conductivity isn't settled, since at 600 K the calculated widths of its phonons are on average 10.3% of their frequencies, and we trust this perturbation theory only up to 8%. The fitted force constants give no imaginary phonon.", "The solution itself came to 1.69 W/(m K), as a mean over directions. That and the figures below may be far off, and count as no values. In our tests, crystals that were too anharmonic mostly came out at 0.4 to 0.9 times their measured conductivities, but CuI at 4 times. The force constants were fitted to the forces in 70 randomly displaced supercells, with Born charges found by perturbation theory with r²SCAN.", "By direction, the solution came to 1.74 W/(m K) along a, 1.27 along b and 1.97 along c, and its principal values are 1.27, 1.66 and 2.14. The lowest lies along b.", "The heat capacity is 2.62 MJ/(m³ K). In displacements as large as classical thermal motion's, the cubic forces are 23% of the harmonic ones. The strongest bonds set that figure, which says little of a loosely held atom. Over all the modes, most of which carry little heat, the phonons' widths are on average 10.3% of their frequencies. Four-phonon collisions make 26% of the scattering of those that carry the heat.", "Half of the heat is carried by phonons below 50 cm⁻¹, and nine tenths below 363, in a spectrum that reaches 951 and whose widest gap runs from 476 to 712. Half is carried by free paths of over 5.7 nm, in modes that hold 1.1% of the heat capacity. Half is carried by phonons that are faster than 2.4 km/s, and half by those that live longer than 2.5 ps. These medians follow whichever modes still carry the heat, so more scattering can raise them.", "By frequency, in steps of 50 cm⁻¹ from zero, the shares of the heat are 50, 22, 7, 3, 3, 3, 1, 3, 3 and 1%, with 5% above 500. By branch, counted from the lowest at each wavevector, the first 6 carry 27, 19, 15, 5, 3 and 2%, and the other 54 together 30%.", "These are the 8 modes with the largest shares of the heat on this mesh of 350 wavevectors, each with its number of equivalent wavevectors, its frequency, speed and lifetime, and their joint share: branch 3 at q = (0, 1/5, 0), ×2, 27 cm⁻¹, 3.9 km/s, 23 ps, 4.6%; branch 3 at q = (1/5, 0, 0), ×2, 35 cm⁻¹, 5.6 km/s, 8.0 ps, 2.9%; branch 2 at q = (1/5, 0, 0), ×2, 19 cm⁻¹, 3.0 km/s, 27 ps, 2.9%; branch 1 at q = (1/5, 1/5, 0), ×4, 19 cm⁻¹, 2.3 km/s, 22 ps, 2.6%; branch 2 at q = (1/5, 1/5, 0), ×4, 27 cm⁻¹, 2.9 km/s, 12 ps, 2.2%; branch 1 at q = (0, 1/5, 0), ×2, 16 cm⁻¹, 2.4 km/s, 27 ps, 2.1%; branch 1 at q = (1/5, 0, 0), ×2, 17 cm⁻¹, 2.7 km/s, 22 ps, 1.8%; branch 1 at q = (0, 0, 1/7), ×2, 21 cm⁻¹, 2.5 km/s, 18 ps, 1.8%. The modes nearest Γ also stand for the longer waves that the mesh misses, so their shares, and those of the lowest frequencies, depend on the mesh. The four-phonon rates are sampled at random, so the lifetime and share of a mode that is scattered mostly that way can be far off.", "It would be 26% higher without four-phonon scattering, the same with one isotope of each element, and 1% lower by relaxation times, which treat every collision as resisting the flow. Tunnelling between modes gives 37% of it, or 0.63 W/(m K), which is left out of the shares of the heat above. Our own correction for the longest sound waves, which phono3py's mesh samples poorly, gives 8% of the conductivity. In grains of 100 nm, whose walls scatter every phonon, it is 1.53 W/(m K), or 91% as much. That includes 0.63 W/(m K) of tunnelling, which was calculated again with the walls' scattering added to the modes' widths. Of the heat in those grains, tunnelling aside, half is carried below 59 cm⁻¹ and nine tenths below 393, and the lowest three branches carry 54%. With tunnelling, the conductivity within such a grain is 1.57 W/(m K) along a, 1.09 along b and 1.87 along c. Tunnelling isn't calculated again for the mean values without four-phonon scattering and with one isotope of each element, but is held at 0.63 W/(m K).", "By the fitted force constants, the lowest optical mode at Γ is 43 cm⁻¹, with 78% of its kinetic energy on Sn (41% on Sn1 and 37% on Sn2) and 15% on O; and the lowest mode of the waves that double the cell, at q = (1/2, 1/2, 0), is 40 cm⁻¹, with 48% of its kinetic energy on Sn (25% on Sn2 and 24% on Sn1), 30% on Ge and 22% on O (14% on O3). A mode can be low because its atoms are heavy, so these shares needn't show which atom is held most loosely.", "At 600 K its phonons are strongly damped. Heat then also shifts their frequencies, which is left out, and can change the value by a third or more.", "A separate calculation of its harmonic spectrum, by frozen waves, found no imaginary mode at its own wavevectors.", "The remaining notes are on the crystal's structure and ground state.", "Another structure of this formula, one from OQMD in space group R-3, lies 102 meV per atom below the crystal."]}, "run_times": {"this_property": ["Drawing of randomly displaced supercells: 2 s on 4 vCPUs (AMD EPYC).", "r²SCAN single point, 74 runs: from 5 s (60 atoms, 6 k-points) to 97 s (100 atoms, 12 k-points) on 16 vCPUs, summing to 22 min.", "r²SCAN DFPT permittivity and Born charges with their ground state (20 atoms, 60 k-points, further k-points of its own for the field's response): 37 s on 16 vCPUs (AMD EPYC).", "phono3py and FourPhonon, phonon Boltzmann transport with three-phonon scattering and randomly sampled four-phonon processes, after a fit of force constants to given forces (20 atoms, 350 three-phonon q-points): 6.4 min on 16 vCPUs (AMD EPYC).", "Together these used 7.7 vCPU-hours."]}}